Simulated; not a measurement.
{"formula": "Ag2CuBrCl2", "space_group": "Cmc2_1", "property": "refractive index and optical absorption", "method": {"name": "r²SCAN+rVV10 by independent particles, moved to HSE06's gap, without excitons, local fields, phonons or spin–orbit coupling", "program": "dft", "known_error": "In our tests on 54 crystals with direct gaps over 1.2 eV, it missed the refractive index measured below the gap by 3% on average, while Abbe numbers were about a quarter too high, and absorption near the edge was often only half the measured."}, "notes": ["The onsets share the error of HSE06's gap. In our tests on 80 compounds of Cu or Ag, HSE06 missed the measured gap by 0.35 eV on average, and was usually too narrow.", "The remaining notes are on the crystal's structure and ground state.", "r²SCAN binds monovalent Cu in halides too weakly against divalent Cu and the metal, by 0.3 to 0.5 eV for each Cu atom in our tests against measurement. So it makes the real CuCl, CuBr and CuI unstable, and halides with less Cu too stable.", "r²SCAN+rVV10 puts Cu's and Ag's filled d levels too high, so such a compound's gap is typically 1 to 2 eV too narrow, and can close."], "caution": "The crystal's structure or ground state is in some doubt; see the notes after the results.", "structure": {"cell": {"a": 11.068, "b": 7.174, "c": 6.825}, "sites": [["Ag", "8b", 0.1308, 0.225, 0], ["Cu", "4a", 0, 0.2914, 0.3403], ["Br", "4a", 0, 0.3966, 0.7156], ["Cl", "8b", 0.1716, 0.1156, 0.3557]], "relaxed_in": "r²SCAN+rVV10", "starting_structure": "a calculated one from the Alexandria database"}, "values": {"refractive_index_at_long_wavelengths": 2.11, "electronic_permittivity": 4.47, "refractive_index_at_589_nm": 2.24, "refractive_index_at_589_nm_by_polarisation": {"along a": 2.15, "along b": 2.19, "along c": 2.36}, "birefringence_at_long_wavelengths": 0.164, "birefringence_at_589_nm": 0.208, "abbe_number": null, "onset_of_direct_absorption_at_1_per_μm_eV": 2.45, "onset_above_band_gap_eV": 0.14, "onset_of_direct_absorption_at_10_per_μm_eV": 3.38, "direct_absorption_at_589_nm_per_μm": 0, "efficiency_of_an_ideal_solar_cell_0.5_μm_thick_by_direct_absorption_percent": 12.3}, "ground_state": {"method": "r²SCAN+rVV10", "program": "dft", "energy_above_hull_meV_per_atom": 40, "magnetic_order": "none"}, "notes_on_the_results": {"notes": ["Every transition is moved up by 1.12 eV, which makes the least direct gap 2.36 eV, as in HSE06. The band gap in HSE06 is 2.31 eV, and without phonons nothing is absorbed between the two.", "The transition across r²SCAN+rVV10's least direct gap, at Γ, is weak: its Kane energy 2|p|²/m is 0.35 eV, as a mean over polarisations (1.0 along a, 0.00 along b and 0.00 along c). No transition at that point up to 3.0 eV higher has a mean Kane energy of 1 eV.", "Some polarisation reaches 1 per μm at 2.37 eV, and at 2.80 eV all of them do, a spread of 0.43 eV. By axis, it is first reached at 2.37 eV along a, 2.64 eV along b and 2.80 eV along c.", "Up to 9 eV, the mean ε₂, smoothed by 0.1 eV, has peaks of 3.0 at 3.8 eV and 3.3 at 5.8 eV.", "The mean index rises by 0.1317 from 656 to 486 nm, for an Abbe number of 9.4, which doesn't count, since the crystal absorbs at or near those wavelengths.", "Sunlight (AM1.5G) offers 8.8 mA/cm² above the band gap of 2.31 eV, of which a film 500 nm thick on a mirror, with no reflection at its front, absorbs 6.6. With only the radiative loss of a perfect absorber with that gap, a film's efficiency would be 12.3%.", "The remaining notes are on the crystal's structure and ground state.", "The crystal's relaxation moved far from the starting structure."]}, "run_times": {"this_property": ["HSE06 single point with band energies (12 atoms, 64 k-points, bands at 1 k-point): 34 s on 16 vCPUs (Intel Xeon).", "r²SCAN+rVV10 single point with independent-particle optics (12 atoms, 60 k-points, 30-point k-mesh for the optics, 129 bands, k·p interpolation between the k-points): 3.7 min on 4 vCPUs (Intel Xeon).", "r²SCAN+rVV10 single point with independent-particle optics (12 atoms, 60 k-points, 1 k-point for the optics, 18 empty bands): 86 s on 4 vCPUs (Intel Xeon).", "Together these used 30 vCPU-minutes."]}}